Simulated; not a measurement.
{"formula": "VO(PO4)", "space_group": "Cc", "property": "lattice thermal conductivity", "of": {"temperature_K": 600}, "method": {"name": "the phonons' Boltzmann equation with three-phonon, four-phonon and isotope scattering, and wave-like tunnelling between branches, on forces from r²SCAN", "program": "The DFT code, phono3py 4.13 and FourPhonon 1.3, with our own scripts for the force constants", "known_error": "In our test of r²SCAN near 300 K on 44 crystals that are bonded in three dimensions, it lay typically 13% above single crystals' measured values and 50% above polycrystals', and one in ten was off by a factor of 2."}, "notes": ["The crystal is taken as perfectly ordered, and any mixing of its elements on one kind of site, as in a solid solution, would usually lower the conductivity, and greatly if their masses differ widely.", "The conductivity is a mean over directions, for the perfect lattice as it is at 0 K, whether or not that survives to this temperature.", "The force constants were fitted to the forces in 142 randomly displaced supercells, with Born charges found by perturbation theory with r²SCAN.", "The strongest bonds set the cubic forces' share, which says little of a loosely held atom.", "The carriers' medians are weighted by the heat that each mode carries, and that of the free path needn't be the product of the other two. These medians follow whichever modes still carry the heat, so more scattering can raise them.", "The carriers' speed along a direction is only its part that way, and the figures that name no direction are of the mean.", "Branches are counted from the lowest at each wavevector.", "The phonons' mesh has 686 wavevectors, and a listed mode's share of the heat is that of all its equivalent wavevectors together. The modes nearest Γ also stand for the longer waves that the mesh misses, so their shares, and those of the lowest frequencies, depend on the mesh. The four-phonon rates are sampled at random, so the lifetime and share of a mode that is scattered mostly that way can be far off.", "Tunnelling between branches is in the conductivity, and is left out of the shares of the heat and of the medians.", "The grains' walls are taken to scatter every phonon. The values by axis within one grain have the bulk crystal's tunnelling.", "An element's sites are numbered in the order in which the structure lists them.", "Wavevectors q are in the reciprocal axes of the conventional cell.", "The remaining notes are on the crystal's structure and ground state.", "In our tests on thirteen oxides of pentavalent V, the gap in r²SCAN was from 13% narrower than the measured one to 30% wider, and more often wider."], "structure": {"cell": {"a": 7.241, "b": 6.946, "c": 7.253, "beta": 116.2}, "sites": [["V", "4a", 0, 0.2308, 0], ["P", "4a", 0.2084, 0.3753, 0.7094], ["O", "4a", 0.0482, 0.4936, 0.0433], ["O", "4a", 0.0989, 0.2445, 0.7983], ["O", "4a", 0.1932, 0.1548, 0.1932], ["O", "4a", 0.3059, 0.2461, 0.6056], ["O", "4a", 0.3739, 0.4956, 0.8789]], "relaxed_in": "r²SCAN", "starting_structure": "a calculated one from the Materials Project"}, "values": {"conductivity_W_per_m_K": 2.9, "conductivity_by_axis_W_per_m_K": {"a": 4.2, "b": 2.0, "c": 3.7}, "principal_conductivities_W_per_m_K": [2.0, 2.0, 4.7], "isotopically_pure_conductivity_W_per_m_K": 2.9, "conductivity_in_100_nm_grains_W_per_m_K": 2.5, "conductivity_by_axis_within_one_100_nm_grain_W_per_m_K": {"a": 3.5, "b": 1.8, "c": 3.2}, "frequency_below_which_heat_is_carried_in_100_nm_grains_cm-1": {"50%": 86, "90%": 407}, "percent_of_heat_by_the_lowest_three_branches_in_100_nm_grains": 63, "lattice_thermal_diffusivity_mm2_per_s": 0.95, "isochoric_heat_capacity_MJ_per_m3_K": 3.05, "heat_carriers": {"median_free_path_nm": 7.5, "median_speed_km_per_s": 3.2, "median_lifetime_ps": 2.1, "percent_of_heat_capacity_that_carries_half_the_heat": 0.99}, "heat_carriers_along_the_best_direction": {"median_speed_km_per_s": 3.1, "median_lifetime_ps": 2.7, "percent_of_heat_capacity_that_carries_half_the_heat": 0.38}, "heat_carriers_along_the_worst_direction": {"median_speed_km_per_s": 1.8, "median_lifetime_ps": 1.8, "percent_of_heat_capacity_that_carries_half_the_heat": 1.1}, "frequency_below_which_heat_is_carried_cm-1": {"50%": 76, "90%": 379}, "percent_of_heat_by_frequency_cm-1": {"0 to 100": 63, "100 to 200": 16, "200 to 300": 7, "300 to 400": 5, "400 to 500": 4, "500 to 600": 3, "over 600": 3}, "percent_of_heat_by_branch": {"1": 17, "2": 23, "3": 28, "4": 2, "5": 2, "6": 2, "7 to 42": 25}, "modes_that_carry_the_most_heat": [{"branch": 3, "at": "q = (1/7, 0, 0)", "equivalent_wavevectors": 2, "frequency_cm-1": 49, "speed_km_per_s": 8.0, "lifetime_ps": 10, "percent_of_heat": 3.8}, {"branch": 3, "at": "q = (0, 0, 1/7)", "equivalent_wavevectors": 2, "frequency_cm-1": 43, "speed_km_per_s": 7.7, "lifetime_ps": 10, "percent_of_heat": 3.6}, {"branch": 3, "at": "q = (0, 1/7, 1/7)", "equivalent_wavevectors": 4, "frequency_cm-1": 52, "speed_km_per_s": 7.0, "lifetime_ps": 5.7, "percent_of_heat": 3.0}, {"branch": 3, "at": "q = (1/7, 0, −1/7)", "equivalent_wavevectors": 2, "frequency_cm-1": 72, "speed_km_per_s": 8.7, "lifetime_ps": 5.2, "percent_of_heat": 2.4}, {"branch": 1, "at": "q = (1/7, 0, −1/7)", "equivalent_wavevectors": 2, "frequency_cm-1": 30, "speed_km_per_s": 3.8, "lifetime_ps": 25, "percent_of_heat": 2.2}, {"branch": 3, "at": "q = (1/7, 1/7, 0)", "equivalent_wavevectors": 4, "frequency_cm-1": 63, "speed_km_per_s": 6.3, "lifetime_ps": 4.9, "percent_of_heat": 2.0}, {"branch": 3, "at": "q = (1/7, 1/7, −1/7)", "equivalent_wavevectors": 4, "frequency_cm-1": 78, "speed_km_per_s": 7.1, "lifetime_ps": 3.5, "percent_of_heat": 1.9}, {"branch": 2, "at": "q = (1/7, 0, −1/7)", "equivalent_wavevectors": 2, "frequency_cm-1": 32, "speed_km_per_s": 4.1, "lifetime_ps": 16, "percent_of_heat": 1.7}], "heat_capacity_weighted_anharmonic_linewidth_percent_of_frequency": 3.6, "cubic_forces_at_classical_thermal_displacements_percent_of_harmonic": 19, "four_phonon_percent_of_heat_carrying_phonons_scattering": 23, "tunnelling_percent_of_conductivity": 24}, "ground_state": {"method": "r²SCAN", "program": "dft", "energy_above_hull_meV_per_atom": 0, "magnetic_order": "none"}, "notes_on_the_results": {"notes": ["The direction of the lowest principal value lies 27° from the normal to a and b.", "The conductivity would be 26% higher without four-phonon scattering, and unchanged in the relaxation-time approximation.", "Our own correction for the longest sound waves, which phono3py's mesh samples poorly, gives 10% of the conductivity.", "Tunnelling isn't calculated again for the mean values without four-phonon scattering, with one isotope of each element and in grains, but is held at 0.69 W/(m K).", "By the fitted force constants, the lowest optical mode at Γ is 106 cm⁻¹, with 89% of its kinetic energy on O (24% on O1 and 21% on O2); and the lowest mode of the waves that double the cell, at q = (1/2, 1/2, 1/2), is 63 cm⁻¹, with 53% of its kinetic energy on O (12% on O1 and 11% on O3) and 39% on V.", "A separate calculation of its harmonic spectrum, by frozen waves, found no imaginary mode at its own wavevectors."]}, "run_times": {"this_property": ["Drawing of randomly displaced supercells: 4 s on 4 vCPUs (AMD EPYC).", "r²SCAN single point, 64 runs: from 13 s (42 atoms, 2×2×2 k-mesh) to 33 s (70 atoms, 4 k-points) on 4 vCPUs (AMD EPYC), summing to 23 min.", "r²SCAN single point, 82 runs: from 8 s (56 atoms, 2×2×2 k-mesh) to 24 s (70 atoms, 12 k-points) on 16 vCPUs (AMD EPYC), summing to 16 min.", "r²SCAN DFPT permittivity and Born charges with their ground state (14 atoms, 96 k-points, further k-points of its own for the field's response): 22 s on 16 vCPUs (AMD EPYC).", "phono3py and FourPhonon, phonon Boltzmann transport with three-phonon scattering and randomly sampled four-phonon processes, after a fit of force constants to given forces (14 atoms, 686 three-phonon q-points): 8.6 min on 16 vCPUs (Intel Xeon).", "Together these used 8.2 vCPU-hours."]}}